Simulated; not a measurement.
{"formula": "Y2Ni2O7", "space_group": "Fd-3m", "property": "surface energy and band edges", "of": {"face": "(3 1 1)", "terminations": ["YNi3O2, with O at 0.37 Å beneath it as cut", "O, with 2 O at 0.14 Å beneath it as cut"]}, "method": {"name": "r²SCAN+U (U = 2.4 eV on Ni) on a slab", "program": "dft"}, "notes": ["The cut breaks 15.0 Y–O (2.12 to 2.42 Å) and 11.3 Ni–O (1.90 Å) bonds per nm², for the two new faces together.", "The slab's two sides differ, so its energy and stress are their means, and any pair of numbers is in the order of the terminations.", "With a U, the d or f electrons at a face may have several states, and no other was sought.", "The slab is bare and stoichiometric. A learned potential (PET-OMat) chose its cut.", "The remaining notes are on the crystal's structure and ground state.", "In a compound of low-spin Fe, Co or Ni without moments, the gap in r²SCAN+U can be too wide as well as too narrow."], "caution": "Some of these results are doubtful; see the notes after them.", "values": {"mean_surface_energy_J_per_m2": null, "ionisation_energy_eV": null, "electron_affinity_eV": null}, "structure": {"origin_choice": 2, "cell": {"a": 9.81}, "sites": [["Y", "16c", 0, 0, 0], ["Ni", "16d", 0.5, 0.5, 0.5], ["O", "8a", 0.125, 0.125, 0.125], ["O", "48f", 0.4217, 0.125, 0.125]], "relaxed_in": "r²SCAN+U (U = 2.4 eV on Ni)", "starting_structure": "a calculated one from the Alexandria database", "slab": {"atoms": 132, "thickness_A": 17.7, "surface_cell": {"a": 6.94, "b": 12.02, "gamma": 106.8}}}, "ground_state": {"method": "r²SCAN+U", "program": "dft", "energy_above_hull_meV_per_atom": 66, "magnetic_order": "none"}, "notes_on_the_results": {"notes": ["As cut, the slab has an electric field inside, from a polar cut or from charge that passes between its sides, and it wasn't relaxed. Another termination of this face needn't have one. Such a field tilts a slab's levels, and makes its energy depend on its thickness. So its figures are unreliable, and none is given as a value."], "on_the_method": {"known_error": "None applies, since it gives no value."}}, "run_times": {"this_property": ["The learned potential PET-OMat, first guess at the structure, which DFT may not use (22 atoms): 14 s on 4 vCPUs (Intel Xeon).", "The learned potential PET-OMat, screening and relaxations of candidate slabs, 5 runs: from 75 s (at most 128 atoms, 1 face) to 7.7 min (at most 200 atoms, 2 faces) on 16 vCPUs (AMD EPYC), summing to 20 min.", "r²SCAN+U single point, 15 runs: from 21 s (66 atoms, 9 k-points, cell with vacuum) to 14 min (132 atoms, 40 k-points, cell with vacuum) on 16 vCPUs, summing to 83 min.", "r²SCAN+U single point, 3 runs (22 atoms): from 23 s (150 k-points) to 44 s (180 k-points) on 4 vCPUs (AMD EPYC), summing to 1.7 min.", "r²SCAN+U single point, 2 runs: 39 s (22 atoms, 768 k-points) and 5.3 min (110 atoms, 32 k-points, cell with vacuum) on 16 vCPUs (AMD EPYC).", "r²SCAN+U single point, 2 runs: 7 s (66 atoms, 48 k-points, cell with vacuum) and 7 s (22 atoms, 928 k-points) on one H100 GPU.", "r²SCAN+U single point, 2 runs (22 atoms): 4.5 min (912 k-points) and 4.9 min (1,408 k-points) on 4 vCPUs (Intel Xeon).", "r²SCAN+U relaxation in a fixed cell, 3 runs (cell with vacuum): from 2.2 min (66 atoms, 12 k-points, 9 steps) to 15 min (110 atoms, 18 k-points, 4 steps) on 16 vCPUs, summing to 21 min.", "r²SCAN+U relaxation in a fixed cell (66 atoms, 24 k-points, cell with vacuum, 7 steps): 9 s on one H100 GPU.", "r²SCAN+U relaxation in a fixed cell, 2 runs (cell with vacuum): 4.6 min (110 atoms, 24 k-points, 8 steps) and 15 min (176 atoms, 18 k-points, 6 steps) on 16 vCPUs (AMD EPYC).", "r²SCAN+U single point with band energies (110 atoms, 48 k-points, bands at 14 k-points, cell with vacuum): 4.1 min on 16 vCPUs (AMD EPYC).", "r²SCAN+U single point with band energies, 2 runs (22 atoms, bands at 1 k-point): 8 s (4×4×4 k-mesh) and 8 s (5×5×5 k-mesh) on 4 vCPUs (AMD EPYC).", "HSE06 single point (22 atoms, 4×4×4 k-mesh): 20 s on 16 vCPUs (AMD EPYC).", "HSE06 single point (66 atoms, 9 k-points, cell with vacuum): 3.9 min on 16 vCPUs (AMD EPYC).", "HSE06 single point (110 atoms, 9 k-points, cell with vacuum): 9.3 min on 32 vCPUs (AMD EPYC).", "Together these used 48 vCPU-hours and 22 s of an H100.", "These runs were for 6 cuts of its faces together."]}}